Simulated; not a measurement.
{"material": "amorphous SiO₂/largely crystalline HfO₂ with an oxide layer of Cs, at 3.6×10¹⁴ cations/cm²", "family": "thinner and thicker dipole layers between amorphous silica and largely crystalline hafnia", "design": {"dopant": "Cs", "codopant": null, "share": 50, "cations": 4}, "added_cations_1e14_per_cm2": {"Cs": 3.63}, "method": "Learned potentials made this structure. NEP89 quenched the two films, and PET-MAD relaxed them, and then, with every mass set to 25 u, melted the middle of the stack at 5000 K, held it at 3200 K for 4.5 ps, cooled it to 1400 K in 9 ps and then to 100 K, and relaxed it. r²SCAN at 500 eV (PAW, Γ point, dipole correction) then relaxed it for up to 12 steps, towards 0.12 eV/Å. Atoms tagged 0 stayed where the potentials put them, and those tagged 2 moved as one body. The undoped stacks' and crystalline oxides' values were calculated beforehand in the DFT code, with the same PAW files. A threshold shift is the vacuum step of a blank, which is the same stack with a layer of HfO₂, less this stack's. The blank's layer has as many cations as this one. What HSE06 adds to the blank is taken from a blank with eight. No cell was tested for whether bonds still join the silica to the hafnia.", "check_against_measurements": "At this dose the method failed its check. With La, Al and Y, mean shifts from the blank were 0.165 V off, where predicting no shift gives 0.166, though the three came out in the measured order. From the stack with no layer, which wasn't the check's zero, they were 0.05 V off. The measured values were interpolated or scaled from other doses, and the other elements and quantities are unchecked at this one. No measured shift was compared for Cs.", "limits": "There is no silicon channel, gate metal or fixed charge, and the layer was put at the interface by hand. The potentials have no explicit long-range electrostatics. PET-MAD's energies favour large dipoles more than r²SCAN's do, so it probably exaggerates differences between layers. The slab's free faces can set its gap. The melt's height is fixed by an assumed volume for each oxide, which the added thickness mostly repeats.", "note": "This is one small glass. Its step scatters from glass to glass by 0.6 to 1.2 V, depending on the layer, so only the mean of many is a prediction. A state's shares are as the DFT code divides it among the atoms, and another division would give other shares.", "zero_of_the_shifts": "The blank only adds HfO₂ to HfO₂, which should shift nothing, yet its vacuum step lies 0.21 ± 0.05 V from that of the stack with no layer, for an unknown cause. So the zero of these shifts is unsure by about that much, and those from the blank were mostly more negative than the measured ones.", "threshold_shift_of_all_cells_V": {"mean": -1.535, "standard_error": 0.116, "cells": 126, "mean_from_the_stack_with_no_layer": -1.317}, "r2SCAN": {"vacuum_step_hafnia_less_silica_eV": 1.054, "slab_gap_eV": 2.928, "highest_filled_state_shares": {"O": 0.93, "Si": 0.0, "Hf": 0.05, "Cs": 0.02}, "lowest_empty_state_shares": {"O": 0.66, "Si": 0.28, "Hf": 0.01, "Cs": 0.05}, "threshold_shift_V": -2.325, "largest_force_left_eV_per_angstrom": 0.116, "dopants": {"Cs": {"effective_coordination_number": 5.1, "oxygen_bond_angstrom": 2.962, "share_of_its_oxygens_on_Si": 0.45, "share_of_its_oxygens_on_Hf": 0.6}}, "Si_O_Si_bridges": 47, "oxygens_on_one_Si": 2, "O_O_bonds": 0}, "structure_from_the_learned_potentials": {"cell_angstrom": [10.5, 10.5, 29.0], "elements": "O O Si Si O O O O O Si O O O Si Si Si O O Si O Si O O Si O Si O Si O O O O O O O Si Si O Si O Si Si Si O O O Si Si O Si O O O O Si O O Si O O O O O O Si O O O O O Si O Hf O O O O Hf Hf Hf O O O O O Hf O Hf O Hf O O O O Hf Hf O O Hf O O O Hf Hf Hf O O O O Hf O O Hf O O Hf Hf O O O O O O O O Hf O Hf O O O O Hf O O O Hf Hf O Hf O O Hf O O Cs O Cs Cs Cs", "tags": "010111000101001111101011001110110110000000100001010000011011101101010011221212221111212121112222121211121222112221121122122111121112122122211212111111", "positions_angstrom": [[4.548, 9.423, 6.48], [9.786, 3.381, 9.632], [1.286, 8.733, 9.09], [0.682, 2.576, 9.93], [4.194, 1.759, 13.243], [3.356, 0.644, 10.574], [8.358, 1.677, 8.651], [8.595, 7.397, 7.944], [8.01, 4.345, 7.756], [4.304, 6.485, 10.468], [7.079, 8.586, 5.991], [0.854, 1.525, 11.167], [4.397, 6.359, 8.867], [4.321, 5.8, 7.371], [5.506, 8.356, 12.428], [3.63, 0.207, 13.778], [8.915, 8.647, 10.281], [7.848, 5.093, 12.374], [9.218, 5.872, 11.771], [0.946, 1.65, 8.633], [9.36, 7.385, 9.365], [2.76, 8.645, 8.402], [5.913, 1.269, 9.893], [4.112, 3.213, 12.506], [8.089, 6.135, 5.765], [7.242, 4.876, 6.411], [6.97, 8.876, 12.002], [4.337, 1.744, 9.941], [4.735, 9.534, 13.27], [6.336, 0.711, 5.509], [4.579, 7.957, 11.122], [2.825, 6.009, 11.034], [6.229, 2.314, 7.548], [5.823, 6.869, 13.172], [2.658, 3.995, 12.682], [0.662, 1.818, 7.022], [0.393, 9.435, 6.415], [3.767, 2.085, 8.482], [6.037, 2.273, 5.95], [2.039, 2.406, 6.446], [8.977, 3.139, 8.22], [6.831, 1.205, 8.549], [1.932, 0.273, 11.284], [0.237, 0.528, 6.116], [6.647, 10.227, 7.928], [4.456, 2.57, 5.81], [3.451, 2.866, 7.065], [8.632, 8.786, 11.914], [1.895, 8.942, 5.973], [1.817, 4.811, 11.49], [9.952, 2.892, 6.937], [6.951, 3.549, 5.439], [3.434, 4.455, 7.347], [9.718, 8.455, 5.822], [8.378, 7.651, 6.357], [4.362, 3.029, 10.92], [1.697, 3.801, 10.228], [3.227, 8.516, 6.828], [9.284, 9.982, 12.662], [0.259, 5.203, 12.006], [2.273, 10.485, 12.834], [3.613, 6.975, 6.5], [5.371, 4.163, 13.048], [5.577, 5.575, 10.94], [6.135, 9.835, 6.43], [8.96, 6.031, 10.184], [0.512, 7.299, 9.266], [9.182, 7.309, 12.512], [0.296, 9.447, 8.028], [5.799, 5.492, 6.805], [6.212, 5.453, 12.423], [1.368, 9.478, 10.51], [1.644, 0.115, 22.031], [5.479, 8.869, 21.552], [9.378, 7.152, 19.729], [0.276, 0.119, 23.504], [1.39, 8.841, 17.84], [9.481, 1.864, 23.132], [1.643, 7.115, 22.03], [9.481, 8.863, 23.134], [3.838, 5.324, 17.85], [9.108, 8.879, 17.833], [4.131, 0.113, 19.594], [1.38, 5.354, 17.898], [5.524, 7.118, 23.51], [7.916, 7.135, 18.322], [8.336, 0.114, 23.56], [5.301, 5.324, 19.409], [2.756, 1.865, 21.748], [10.464, 5.376, 19.368], [4.1, 3.631, 19.757], [9.155, 1.625, 17.798], [0.276, 7.118, 23.505], [8.336, 3.615, 23.559], [4.228, 8.863, 23.135], [6.892, 7.115, 22.036], [6.649, 1.787, 17.953], [0.228, 5.371, 21.547], [2.744, 0.12, 18.126], [8.004, 1.865, 21.748], [6.645, 8.862, 17.953], [9.384, 0.073, 19.767], [7.954, 3.612, 17.885], [1.643, 3.615, 22.031], [5.24, 8.856, 19.402], [8.335, 7.114, 23.561], [5.524, 0.117, 23.509], [8.005, 5.366, 21.747], [3.854, 1.941, 17.905], [5.292, 1.9, 19.439], [8.006, 8.864, 21.748], [5.524, 3.617, 23.51], [4.228, 5.364, 23.136], [1.415, 7.133, 19.86], [1.389, 3.62, 19.907], [4.229, 1.864, 23.137], [7.926, 0.09, 18.356], [6.65, 5.429, 17.92], [0.229, 8.869, 21.548], [5.478, 5.37, 21.553], [4.134, 7.089, 19.694], [0.276, 3.616, 23.503], [3.083, 3.616, 23.559], [6.645, 7.115, 19.91], [8.066, 3.566, 16.018], [10.498, 1.83, 19.336], [6.611, 3.617, 19.856], [6.893, 0.114, 22.037], [6.63, 0.106, 19.929], [1.403, 1.91, 17.858], [9.441, 3.602, 19.404], [3.084, 0.114, 23.559], [2.702, 7.11, 18.293], [0.228, 1.87, 21.546], [2.757, 8.865, 21.744], [1.449, 0.105, 19.777], [9.48, 5.365, 23.133], [6.892, 3.615, 22.036], [5.477, 1.87, 21.552], [2.659, 3.622, 18.367], [3.281, 0.239, 15.305], [3.083, 7.115, 23.558], [0.038, 8.873, 19.373], [2.756, 5.365, 21.746], [3.843, 8.811, 17.856], [10.405, 4.778, 15.255], [9.144, 5.558, 17.79], [0.139, 10.242, 15.252], [7.848, 1.83, 12.402], [5.279, 3.073, 15.734]]}, "structure_after_r2SCAN": {"cell_angstrom": [10.5, 10.5, 29.0], "elements": "O O Si Si O O O O O Si O O O Si Si Si O O Si O Si O O Si O Si O Si O O O O O O O Si Si O Si O Si Si Si O O O Si Si O Si O O O O Si O O Si O O O O O O Si O O O O O Si O Hf O O O O Hf Hf Hf O O O O O Hf O Hf O Hf O O O O Hf Hf O O Hf O O O Hf Hf Hf O O O O Hf O O Hf O O Hf Hf O O O O O O O O Hf O Hf O O O O Hf O O O Hf Hf O Hf O O Hf O O Cs O Cs Cs Cs", "tags": "010111000101001111101011001110110110000000100001010000011011101101010011221212221111212121112222121211121222112221121122122111121112122122211212111111", "positions_angstrom": [[4.548, 9.423, 6.48], [9.806, 3.378, 9.622], [1.286, 8.733, 9.09], [0.701, 2.574, 9.931], [4.227, 1.778, 13.325], [3.378, 0.618, 10.544], [8.358, 1.677, 8.651], [8.595, 7.397, 7.944], [8.01, 4.345, 7.756], [4.35, 6.478, 10.465], [7.079, 8.586, 5.991], [0.909, 1.532, 11.175], [4.397, 6.359, 8.867], [4.321, 5.8, 7.371], [5.597, 8.357, 12.381], [3.762, 0.179, 13.766], [8.949, 8.654, 10.249], [7.875, 5.101, 12.359], [9.252, 5.867, 11.762], [0.946, 1.65, 8.633], [9.364, 7.374, 9.365], [2.76, 8.645, 8.402], [5.917, 1.27, 9.882], [4.14, 3.199, 12.532], [8.089, 6.135, 5.765], [7.242, 4.876, 6.411], [7.068, 8.856, 11.983], [4.351, 1.738, 9.943], [4.844, 9.559, 13.174], [6.336, 0.711, 5.509], [4.651, 7.952, 11.086], [2.876, 5.998, 11.04], [6.229, 2.314, 7.548], [5.865, 6.872, 13.129], [2.673, 3.973, 12.667], [0.662, 1.818, 7.022], [0.393, 9.435, 6.415], [3.767, 2.085, 8.482], [6.037, 2.273, 5.95], [2.039, 2.406, 6.446], [8.977, 3.139, 8.22], [6.831, 1.205, 8.549], [1.977, 0.262, 11.295], [0.237, 0.528, 6.116], [6.647, 10.227, 7.928], [4.456, 2.57, 5.81], [3.451, 2.866, 7.065], [8.716, 8.794, 11.886], [1.895, 8.942, 5.973], [1.859, 4.798, 11.469], [9.952, 2.892, 6.937], [6.951, 3.549, 5.439], [3.434, 4.455, 7.347], [9.718, 8.455, 5.822], [8.378, 7.651, 6.357], [4.352, 3.001, 10.943], [1.725, 3.799, 10.199], [3.227, 8.516, 6.828], [9.439, 9.962, 12.603], [0.294, 5.182, 11.965], [2.375, 10.493, 12.838], [3.613, 6.975, 6.5], [5.378, 4.188, 13.022], [5.629, 5.564, 10.903], [6.135, 9.835, 6.43], [8.965, 6.02, 10.175], [0.512, 7.299, 9.266], [9.253, 7.31, 12.472], [0.296, 9.447, 8.028], [5.799, 5.492, 6.805], [6.244, 5.454, 12.396], [1.391, 9.476, 10.512], [2.451, -0.274, 21.702], [6.286, 8.48, 21.223], [10.173, 6.766, 19.418], [1.083, -0.27, 23.175], [2.165, 8.436, 17.489], [10.288, 1.476, 22.803], [2.45, 6.726, 21.701], [10.288, 8.475, 22.805], [4.642, 4.948, 17.519], [9.896, 8.49, 17.526], [4.914, -0.251, 19.183], [2.175, 4.965, 17.576], [6.331, 6.729, 23.181], [8.713, 6.751, 18.029], [9.143, -0.274, 23.231], [6.104, 4.95, 19.085], [3.563, 1.476, 21.419], [11.273, 4.995, 19.067], [4.902, 3.249, 19.429], [9.947, 1.237, 17.506], [1.084, 6.729, 23.176], [9.143, 3.227, 23.23], [5.035, 8.475, 22.806], [7.7, 6.726, 21.708], [7.44, 1.396, 17.6], [1.036, 4.982, 21.218], [3.511, -0.24, 17.696], [8.811, 1.477, 21.419], [7.433, 8.483, 17.636], [10.167, -0.322, 19.466], [8.789, 3.188, 17.606], [2.45, 3.226, 21.702], [6.01, 8.49, 19.064], [9.142, 6.726, 23.232], [6.331, -0.272, 23.18], [8.812, 4.977, 21.418], [4.664, 1.6, 17.522], [6.073, 1.515, 19.092], [8.814, 8.476, 21.419], [6.332, 3.228, 23.182], [5.035, 4.976, 22.808], [2.21, 6.749, 19.526], [2.186, 3.236, 19.588], [5.036, 1.475, 22.808], [8.708, -0.301, 18.077], [7.442, 5.039, 17.576], [1.036, 8.481, 21.219], [6.285, 4.981, 21.224], [4.925, 6.717, 19.359], [1.083, 3.228, 23.174], [3.89, 3.227, 23.23], [7.43, 6.72, 19.579], [8.917, 3.155, 15.694], [11.31, 1.432, 19.042], [7.427, 3.23, 19.492], [7.7, -0.275, 21.708], [7.4, -0.27, 19.603], [2.187, 1.559, 17.548], [10.247, 3.211, 19.098], [3.891, -0.274, 23.23], [3.505, 6.73, 17.968], [1.036, 1.481, 21.217], [3.564, 8.477, 21.415], [2.234, -0.283, 19.41], [10.287, 4.976, 22.804], [7.699, 3.227, 21.708], [6.284, 1.482, 21.224], [3.45, 3.239, 18.056], [3.506, 0.011, 15.305], [3.89, 6.726, 23.229], [0.846, 8.488, 19.058], [3.563, 4.977, 21.417], [4.635, 8.422, 17.486], [11.168, 4.71, 15.072], [9.931, 5.155, 17.506], [0.503, 9.91, 15.165], [8.621, 2.056, 13.057], [6.077, 3.156, 15.576]]}, "run_times": ["melt and quench of 2 cells with the learned potential PET-MAD, 64 runs (150 atoms): 2,106 to 4,467 s each on 4 vCPUs (AMD EPYC, Intel Xeon).", "r²SCAN relaxation, 127 runs (150 atoms): 109 to 1,030 s each on 16 vCPUs (AMD EPYC, Intel Xeon).", "HSE06 single point, 4 runs (150 atoms): 405 to 669 s each on 16 vCPUs (AMD EPYC, Intel Xeon)."]}